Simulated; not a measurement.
{"material": "amorphous B₀.₉Nb₀.₁O₁.₆ on 4H-SiC", "family": "amorphous insulators on GaN and silicon carbide", "design": {"channel": "4H-SiC", "host": "B", "guest": "Nb", "share": 0.1, "nitrogen": 0}, "what": "one cell of amorphous B₀.₉Nb₀.₁O₁.₆", "formula": "Nb5B45O80", "method": "Quenched from the melt with the learned potential PET-MAD, which also gave the vibrations, and relaxed with its cell in r²SCAN (our DFT code). The gap with vibrations is from one snapshot, so its difference from the gap at rest is noisy. A gap is at Γ. It passes over one filled level for every 20 anions, and up to as many empty ones that are spread over fewer than ten atoms. The optical permittivity is from r²SCAN in VASP.", "check_against_measurements": {"summary": "Barriers for holes were compared with 18 photoemission values from three groups, mostly of simple oxides on GaN. A change of insulator within one group's values was 0.63 eV off, against 1.03 eV for predicting no change, but among the metal oxides alone it was hardly better than predicting no change. Barriers for electrons failed the same check (1.6 eV off, no better than no change), and oxynitrides, the interface's own dipole and the other properties are unchecked.", "properties": {"barrier for holes": {"bar": "missed, with an error in a change of 0.63 eV, where 0.5 was allowed and predicting no change gives 1.03", "least_change_taken_as_resolved": "0.65 eV"}}, "failed": {"barrier for electrons": "an error in a change of 1.63 eV, against a bar of 0.50 and 1.60 for predicting no change"}}, "known_limit": "Against 12 measured cases on GaN and SiC, ten of this method's conduction edges were within about 0.8 eV, as often high as low. MgO's was about 3 eV too low, and that of an oxide of Al and Ti 1.5 eV too high. So a change in the barrier for electrons between insulators was no better than predicting none.", "caveats": ["By our own rule, a cell is partly crystallised if its cations' strongest Bragg peak is over half a perfect crystal's. Glassy ones have 0.15 to 0.4 of it, and some lie between.", "The hybrid's gaps of these glasses can miss those of real films by about 2 eV either way. Silica's is 9.9 eV against a measured 8.9 (Afanas'ev and Stesmans, 2000), and MgO's barriers on GaN are 2.3 eV for holes and 0.1 for electrons, against a measured 1.2 and 2.8 (Supardan and colleagues, 2019)."], "quench_ps": 13.8, "partly_crystallised": false, "density_g_cm3": 1.888, "optical_permittivity_zz": 2.247, "gap_ev": {"r2scan": 4.337, "hse06": 5.504, "dielectric_dependent_pbe0": 8.221, "dielectric_dependent_pbe0_with_vibrations": 7.592}, "cations": {"B": {"anions_around": 3.0, "median_bond_angstrom": 1.366}, "Nb": {"anions_around": 5.6, "median_bond_angstrom": 1.921}}, "largest_force_left_ev_angstrom": 0.191, "structure_from_learned_potential": {"lattice_angstrom": [[12.403, 0.0, 0.0], [0.0, 12.403, 0.0], [0.0, 0.0, 12.403]], "sites_fractional": [["O", 0.3779, 0.921, 0.6807], ["B", 0.9474, 0.928, 0.1502], ["B", 0.2983, 0.8664, 0.6276], ["O", 0.8741, 0.2795, 0.8118], ["O", 0.8469, 0.3045, 0.0668], ["O", 0.5481, 0.4189, 0.6407], ["O", 0.3353, 0.4651, 0.1831], ["O", 0.5483, 0.4915, 0.0568], ["B", 0.5759, 0.7198, 0.434], ["O", 0.74, 0.5312, 0.0406], ["B", 0.7811, 0.6663, 0.7122], ["O", 0.3682, 0.5603, 0.0205], ["O", 0.5474, 0.3528, 0.4595], ["B", 0.0367, 0.0566, 0.5739], ["O", 0.024, 0.0245, 0.6766], ["O", 0.7103, 0.0217, 0.5133], ["O", 0.1376, 0.9084, 0.7742], ["O", 0.1307, 0.4433, 0.2851], ["B", 0.443, 0.2395, 0.0432], ["O", 0.7299, 0.4049, 0.8347], ["O", 0.7955, 0.7658, 0.753], ["O", 0.4479, 0.9263, 0.0804], ["Nb", 0.7271, 0.6033, 0.4753], ["O", 0.703, 0.2225, 0.872], ["O", 0.1026, 0.8013, 0.4822], ["B", 0.7873, 0.4814, 0.7805], ["O", 0.9831, 0.5909, 0.2493], ["O", 0.6496, 0.0053, 0.1374], ["B", 0.4028, 0.0265, 0.6973], ["B", 0.1377, 0.9017, 0.5098], ["B", 0.0212, 0.7725, 0.415], ["B", 0.4393, 0.3973, 0.6848], ["O", 0.4089, 0.6908, 0.7884], ["O", 0.6045, 0.9212, 0.9691], ["B", 0.4339, 0.3022, 0.8562], ["O", 0.4101, 0.0918, 0.2955], ["B", 0.9041, 0.7737, 0.0466], ["B", 0.2706, 0.467, 0.6101], ["O", 0.3627, 0.3026, 0.0897], ["B", 0.6622, 0.996, 0.0274], ["O", 0.674, 0.369, 0.1184], ["O", 0.3384, 0.1102, 0.6697], ["B", 0.3915, 0.371, 0.1708], ["B", 0.5996, 0.0097, 0.7345], ["B", 0.7185, 0.9533, 0.5999], ["O", 0.4548, 0.3926, 0.8016], ["O", 0.3647, 0.224, 0.8176], ["Nb", 0.1937, 0.3718, 0.4], ["O", 0.7788, 0.1235, 0.3666], ["B", 0.0624, 0.2378, 0.4963], ["O", 0.8715, 0.8566, 0.1124], ["O", 0.3947, 0.294, 0.642], ["O", 0.0041, 0.7779, 0.0003], ["B", 0.7614, 0.3068, 0.1381], ["O", 0.2456, 0.7645, 0.8441], ["B", 0.5027, 0.8838, 0.9928], ["Nb", 0.4806, 0.2596, 0.3681], ["B", 0.0695, 0.8663, 0.0201], ["B", 0.8548, 0.8494, 0.7102], ["B", 0.2987, 0.5213, 0.0955], ["O", 0.9832, 0.6695, 0.4224], ["B", 0.9538, 0.2829, 0.0727], ["O", 0.1585, 0.882, 0.9612], ["O", 0.0093, 0.1622, 0.5516], ["O", 0.187, 0.54, 0.0888], ["O", 0.6245, 0.9364, 0.6558], ["O", 0.4182, 0.9595, 0.44], ["O", 0.9571, 0.8583, 0.7488], ["O", 0.5719, 0.6092, 0.4399], ["B", 0.9309, 0.6133, 0.3432], ["B", 0.3657, 0.2125, 0.7075], ["O", 0.3688, 0.4841, 0.6466], ["O", 0.242, 0.4751, 0.5012], ["O", 0.7512, 0.5841, 0.7784], ["O", 0.4532, 0.814, 0.9264], ["B", 0.7045, 0.1134, 0.8783], ["O", 0.235, 0.918, 0.5547], ["O", 0.3198, 0.3052, 0.3712], ["O", 0.7247, 0.0707, 0.9784], ["O", 0.5248, 0.913, 0.2908], ["O", 0.6814, 0.7541, 0.4446], ["O", 0.1022, 0.2399, 0.3957], ["O", 0.7694, 0.2441, 0.2274], ["O", 0.9221, 0.9884, 0.2388], ["O", 0.817, 0.9158, 0.6316], ["B", 0.8377, 0.5819, 0.0427], ["O", 0.4713, 0.3442, 0.2407], ["B", 0.6561, 0.4659, 0.0675], ["O", 0.8861, 0.4549, 0.7345], ["B", 0.7819, 0.0352, 0.4314], ["B", 0.7151, 0.1829, 0.3009], ["O", 0.0738, 0.9913, 0.4931], ["O", 0.9988, 0.1966, 0.0187], ["B", 0.4787, 0.8846, 0.386], ["O", 0.604, 0.1781, 0.3072], ["O", 0.8601, 0.9591, 0.4188], ["O", 0.9818, 0.8391, 0.3366], ["O", 0.1867, 0.4359, 0.6799], ["O", 0.4988, 0.0472, 0.7517], ["Nb", 0.5047, 0.0243, 0.1823], ["B", 0.4179, 0.0632, 0.4045], ["B", 0.9222, 0.9326, 0.3333], ["O", 0.6898, 0.462, 0.5207], ["B", 0.4804, 0.5604, 0.0036], ["O", 0.4772, 0.1478, 0.0934], ["B", 0.3139, 0.7381, 0.7608], ["B", 0.1779, 0.8487, 0.858], ["B", 0.7686, 0.3017, 0.8404], ["O", 0.034, 0.3329, 0.7284], ["O", 0.8281, 0.5768, 0.3612], ["O", 0.0464, 0.9357, 0.1034], ["B", 0.0373, 0.9327, 0.7361], ["B", 0.5918, 0.4132, 0.5451], ["O", 0.5194, 0.6354, 0.9349], ["O", 0.9589, 0.0343, 0.9031], ["B", 0.9747, 0.1147, 0.9578], ["O", 0.7947, 0.6476, 0.6031], ["Nb", 0.0544, 0.4958, 0.1516], ["O", 0.8345, 0.6908, 0.0327], ["O", 0.4878, 0.7836, 0.4281], ["O", 0.9368, 0.5307, 0.055], ["B", 0.1037, 0.3722, 0.6547], ["B", 0.9315, 0.3561, 0.7572], ["O", 0.2853, 0.7605, 0.6562], ["O", 0.4378, 0.1481, 0.4695], ["O", 0.6851, 0.0504, 0.7916], ["B", 0.4599, 0.7129, 0.8831], ["O", 0.0251, 0.3483, 0.1242], ["O", 0.4865, 0.2751, 0.9507], ["O", 0.0917, 0.3376, 0.5465]]}, "structure_after_r2scan": {"lattice_angstrom": [[11.919, 0.236, -0.688], [0.236, 12.605, -0.204], [-0.688, -0.204, 13.109]], "sites_fractional": [["O", 0.3887, 0.9297, 0.7238], ["B", 0.9203, 0.8874, 0.1536], ["B", 0.3143, 0.8615, 0.6727], ["O", 0.8756, 0.3308, 0.7889], ["O", 0.8474, 0.3159, 0.0833], ["O", 0.5292, 0.3858, 0.5893], ["O", 0.3155, 0.4161, 0.1778], ["O", 0.5288, 0.4934, 0.1182], ["B", 0.5801, 0.6902, 0.351], ["O", 0.7178, 0.54, 0.1024], ["B", 0.7203, 0.6859, 0.6969], ["O", 0.3466, 0.5799, 0.0979], ["O", 0.5879, 0.2957, 0.4392], ["B", 0.0402, 0.0599, 0.5872], ["O", 0.9721, 0.0186, 0.6505], ["O", 0.7184, 0.0428, 0.4865], ["O", 0.1019, 0.9215, 0.7639], ["O", 0.1446, 0.3983, 0.3336], ["B", 0.4644, 0.2369, 0.0099], ["O", 0.7193, 0.4399, 0.8327], ["O", 0.7507, 0.7822, 0.7359], ["O", 0.4967, 0.9343, 0.0413], ["Nb", 0.7114, 0.5891, 0.4664], ["O", 0.7378, 0.2599, 0.8785], ["O", 0.0886, 0.8117, 0.5358], ["B", 0.7506, 0.5181, 0.7732], ["O", 0.018, 0.5718, 0.3379], ["O", 0.6953, 0.0176, 0.1046], ["B", 0.4042, 0.0346, 0.71], ["B", 0.1544, 0.8984, 0.548], ["B", 0.0171, 0.7734, 0.4578], ["B", 0.4504, 0.3657, 0.661], ["O", 0.3692, 0.6878, 0.8744], ["O", 0.6487, 0.9373, 0.9395], ["B", 0.4538, 0.2779, 0.8216], ["O", 0.4263, 0.0781, 0.244], ["B", 0.8907, 0.7351, 0.0422], ["B", 0.2819, 0.4705, 0.6265], ["O", 0.3918, 0.3114, 0.0489], ["B", 0.6975, 0.0184, 0.9992], ["O", 0.6714, 0.364, 0.1432], ["O", 0.325, 0.1024, 0.6617], ["B", 0.3945, 0.3426, 0.1492], ["B", 0.6075, 0.0662, 0.7207], ["B", 0.7044, 0.9903, 0.574], ["O", 0.5107, 0.3271, 0.755], ["O", 0.3489, 0.2382, 0.7874], ["Nb", 0.2365, 0.3395, 0.4414], ["O", 0.814, 0.1144, 0.3578], ["B", 0.0968, 0.2303, 0.5302], ["O", 0.8787, 0.7874, 0.1348], ["O", 0.3664, 0.2791, 0.613], ["O", 0.9518, 0.7787, 0.9729], ["B", 0.7689, 0.3037, 0.1501], ["O", 0.2245, 0.8153, 0.88], ["B", 0.5568, 0.8865, 0.9672], ["Nb", 0.4977, 0.218, 0.3427], ["B", 0.9993, 0.8758, 0.9955], ["B", 0.8089, 0.8605, 0.6973], ["B", 0.2823, 0.5145, 0.1459], ["O", 0.9622, 0.6831, 0.473], ["B", 0.9605, 0.2984, 0.0864], ["O", 0.0744, 0.9135, 0.9388], ["O", 0.0313, 0.1688, 0.5777], ["O", 0.1739, 0.5487, 0.167], ["O", 0.6155, 0.0238, 0.6251], ["O", 0.4207, 0.9222, 0.3473], ["O", 0.9086, 0.8854, 0.7523], ["O", 0.5668, 0.5862, 0.3768], ["B", 0.9421, 0.6001, 0.4049], ["B", 0.3444, 0.209, 0.6845], ["O", 0.3803, 0.4591, 0.6834], ["O", 0.2749, 0.4628, 0.5199], ["O", 0.6909, 0.611, 0.7618], ["O", 0.5255, 0.7942, 0.9204], ["B", 0.7281, 0.1531, 0.8699], ["O", 0.2665, 0.8849, 0.5768], ["O", 0.361, 0.2914, 0.3831], ["O", 0.7449, 0.1019, 0.9613], ["O", 0.5679, 0.9122, 0.2418], ["O", 0.6852, 0.7227, 0.3909], ["O", 0.1617, 0.2057, 0.454], ["O", 0.7923, 0.2305, 0.224], ["O", 0.91, 0.9395, 0.2442], ["O", 0.7733, 0.9078, 0.6071], ["B", 0.8253, 0.5675, 0.0938], ["O", 0.4675, 0.2978, 0.2239], ["B", 0.642, 0.467, 0.1195], ["O", 0.8473, 0.504, 0.7232], ["B", 0.7982, 0.0324, 0.4201], ["B", 0.7441, 0.163, 0.2839], ["O", 0.1114, 0.0, 0.5339], ["O", 0.0056, 0.2326, 0.0136], ["B", 0.4971, 0.8613, 0.297], ["O", 0.6302, 0.1416, 0.2715], ["O", 0.8669, 0.9438, 0.4177], ["O", 0.0006, 0.8203, 0.364], ["O", 0.1799, 0.4786, 0.6702], ["O", 0.5045, 0.0745, 0.7556], ["Nb", 0.5479, 0.0309, 0.1488], ["B", 0.4277, 0.0292, 0.3385], ["B", 0.925, 0.9019, 0.3406], ["O", 0.6732, 0.453, 0.5049], ["B", 0.4578, 0.5733, 0.0772], ["O", 0.5017, 0.1494, 0.0646], ["B", 0.2968, 0.7592, 0.8228], ["B", 0.1322, 0.881, 0.8592], ["B", 0.7752, 0.3426, 0.8321], ["O", 0.0085, 0.3988, 0.6937], ["O", 0.8466, 0.5443, 0.4089], ["O", 0.9724, 0.9351, 0.0802], ["B", 0.9923, 0.9454, 0.7242], ["B", 0.5931, 0.3787, 0.5141], ["O", 0.4987, 0.6468, 0.0195], ["O", 0.9538, 0.1068, 0.864], ["B", 0.9755, 0.1676, 0.9369], ["O", 0.7209, 0.6614, 0.5939], ["Nb", 0.059, 0.4827, 0.2265], ["O", 0.842, 0.6404, 0.0219], ["O", 0.4968, 0.7531, 0.3038], ["O", 0.9191, 0.5298, 0.1528], ["B", 0.0985, 0.4089, 0.6441], ["B", 0.9111, 0.4119, 0.7354], ["O", 0.2934, 0.7705, 0.7193], ["O", 0.4534, 0.0987, 0.4183], ["O", 0.7008, 0.1027, 0.7776], ["B", 0.462, 0.7101, 0.9394], ["O", 0.0352, 0.3489, 0.1543], ["O", 0.5013, 0.2542, 0.9183], ["O", 0.1116, 0.3387, 0.5597]]}, "run_times": ["r²SCAN and HSE06 on the channel's crystal in our DFT code (8 atoms): 8 s on 16 vCPUs (Intel Xeon).", "melt, quench and vibrations of the glass with PET-MAD, 6 runs (130 atoms): 2,353 to 3,696 s each on 4 vCPUs (AMD EPYC).", "r²SCAN relaxation of the glass in our DFT code, 6 runs (130 atoms): 389 to 1,082 s each on 16 vCPUs (AMD EPYC, Intel Xeon).", "levels of the glass in our DFT code, once with HSE06 and twice with dielectric-dependent PBE0, 6 runs (130 atoms): 243 to 851 s each on 16 vCPUs (AMD EPYC, Intel Xeon).", "melt and quench of the insulator on the channel with PET-MAD, 10 runs (300 atoms): 945 to 2,465 s each on 16 vCPUs (AMD EPYC).", "r²SCAN relaxation of the stack in our DFT code, 10 runs (396 atoms): 237 to 550 s each on 16 vCPUs (AMD EPYC, Intel Xeon)."]}